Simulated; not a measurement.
{"step": "AlO* → Al* + O*", "face": "Mo(111)", "about": "Part of a network of reactions for the thermal atomic layer deposition of Mo on itself. The slab was cut from the crystal at rev-vdW-DF2's lattice (a = 3.149 Å), and is 9.7 Å thick, with its lowest 50% of atoms held. In rev-vdW-DF2 its surface energy is 8% above that of the lowest face that was tried, (110). In rev-vdW-DF2's tests of this slab with Cl, CO and an adatom, a finer k-mesh than the energies' moved an energy of adsorption by up to 0.03 eV (1.5%), a wider cell (where the site was the same) by 0.010 eV (0.6%), and more held layers by 0.06 eV (3.7%), where the percentages are of those energies' mean size.", "method": "Plane-wave PAW DFT in our DFT code. rev-vdW-DF2 made the structures and vibrations, from starts that learned potentials proposed, and r²SCAN+rVV10, optB88-vdW and RPBE are single points on those structures. optB88-vdW is close kin to rev-vdW-DF2, so their agreement shows little, and RPBE has no dispersion, so it binds large fragments too weakly. A star marks what is adsorbed. Each fragment is alone in its cell on a clean face, where a film that grows is crowded and rough. Energies are electronic, with no zero-point energy unless they say so. The slab is Mo84, with its lowest 42 atoms held, in a cell of 1.20 nm² by 25 Å, with a dipole correction. Its k-mesh is 2×2 shifted for structures and 3×3 shifted for energies, which are extrapolated from a Gaussian smearing of 0.2 eV. Each energy had a search for lower electronic states. rev-vdW-DF2's also tested for a magnet, and the other methods have spin only where it found one. Wavenumbers are with the slab held still, so by the reduced mass the stretch of a bond to one of its atoms is too low, by up to about half where that atom is much the lighter. Reactants and products are each at their lowest found, and apart, from runs that aren't among those timed here. Atoms count as bonded within 1.22 times the sum of their covalent radii plus 0.1 Å, and hollows of different stacking aren't told apart.", "search": "The learned potential PET-MAD began 18 scans and 40 guesses with the bonds half made, and refined the lowest, which it also tried at 24 other places. Another learned potential climbed from 32 copies of the lowest tops. DFT tried 2 of the lowest paths, and a lower one may exist. Moves between sites and conformers are taken to be faster than the step. One calculator jumped between all these structures, which is the likely cause of any warning on its trajectory's energy.", "known_errors": ["Against 15 barriers of small molecules on Ru, Rh, Ir and NiAl, derived from measurements (three are those of functionals that match molecular beams, one of them RPBE), the mean absolute error was 0.41 eV (46% of the mean size) in rev-vdW-DF2, 0.50 (55%) in r²SCAN+rVV10, 0.35 (39%) in optB88-vdW and 0.16 (18%) in RPBE. On average rev-vdW-DF2 put the 7 from the gas 0.56 eV (77%) too low, the 5 splittings on the surface 0.29 eV (31%) too low and the 3 recombinations 0.28 eV (22%) too high. In rev-vdW-DF2, 29 differences between them of over 0.2 eV (0.87 on average) were 58% off, and 86% had the right sign. So rev-vdW-DF2 missed our pass mark (0.2 eV and 25%, with differences under 50% off and 85% right in sign). RPBE met it. Trends between faces are barely tested. No measured case had a halogen, a precursor or a large ligand, or was on Mo or a silicide.", "In all 26 whole reactions that were checked against tabulated enthalpies (of metal halides, carbonyls and RuO₄), all four methods put the way from the gaseous precursor to the film too far uphill, by a mean 1.6 to 1.9 eV a molecule (47% to 57% of the mean size). Their spread doesn't show this error, and how it's shared among the steps is unknown.", "A random 162 steps were searched again on PET-MAD alone, about three times as hard and from another seed. In rev-vdW-DF2 its top was over 0.1 eV lower (about 14% of a typical barrier) in 24, and that much higher in 11. Only 10 of the lower ones were converged saddles that lead to the products, and those were at most 0.5 eV lower.", "As a test of the program alone, VASP made r²SCAN+rVV10 single points on the same structures for 1099 steps of smaller fragments without spin. Its barriers differed from our DFT code's by a mean 0.004 eV (0.6% of their mean size), and by at most 0.03."], "outcome": "The top is a saddle that was converged on DFT's forces, with a negative curvature along its mode. DFT relaxations from its two sides gave the structures before and after it. Those could stop at 0.05 eV/Å, so either may be a shelf and no true minimum.", "top_above_the_reactants_eV": {"rev-vdW-DF2": 0.73, "r²SCAN+rVV10": 0.89, "optB88-vdW": 0.74, "RPBE": 0.49, "range": "0.40 eV, 56% of their mean size (0.16 eV without RPBE)"}, "reaction_energy_eV": {"rev-vdW-DF2": 0.02, "r²SCAN+rVV10": 0.01, "optB88-vdW": 0.08, "RPBE": 0.14, "range": "0.13 eV, of values near zero (0.07 eV without RPBE)", "signs": "too near zero to tell"}, "rates": {"about": "By transition-state theory, at kT/h over the highest in free energy of the top and the two sides, with no tunnelling, diffusion or count of equivalent paths. Where two fragments meet, a constant is per site, and is to be multiplied by both coverages. The adsorbate's atoms vibrate harmonically on a rigid slab, with imaginary modes and those under 50 cm⁻¹ raised to that, which understates the entropy of what is loosely bound.", "°C": [200, 300, 400], "forward": {"rev-vdW-DF2_zero_point_change_to_the_top_eV": -0.01, "rev-vdW-DF2_prefactor_over_the_top_at_300_°C_per_s": "8.4e+12", "log10_rate_constant_per_s": {"rev-vdW-DF2": [5.3, 6.6, 7.6], "r²SCAN+rVV10": [3.5, 5.2, 6.4], "optB88-vdW": [5.2, 6.6, 7.5], "RPBE": [7.9, 8.8, 9.4], "range": [4.4, 3.6, 3.0], "range_without_RPBE": [1.8, 1.4, 1.2]}}, "backward": {"rev-vdW-DF2_zero_point_change_to_the_top_eV": -0.01, "rev-vdW-DF2_prefactor_over_the_top_at_300_°C_per_s": "9.9e+12", "log10_rate_constant_per_s": {"rev-vdW-DF2": [5.6, 6.9, 7.8], "r²SCAN+rVV10": [3.7, 5.3, 6.5], "optB88-vdW": [6.1, 7.3, 8.2], "RPBE": [9.4, 10.0, 10.5], "range": [5.7, 4.7, 4.0], "range_without_RPBE": [2.4, 2.0, 1.7]}}}, "in_rev-vdW-DF2": {"apart": {"AlO*": "Al to 7 Mo; O to 2 Mo", "Al*": "Al to 7 Mo", "O*": "O to 4 Mo"}, "along_the_path": {"before": {"eV_against_the_top_on_the_structures_mesh": -0.68, "parting_Al1–O2_Å": 1.8, "bonded": "Al to 7 Mo; O to 1 Mo"}, "top": {"eV_against_the_top_on_the_structures_mesh": 0.0, "parting_Al1–O2_Å": 2.8, "bonded": "Al to 7 Mo; O to 1 Mo"}, "after": {"eV_against_the_top_on_the_structures_mesh": -0.01, "parting_Al1–O2_Å": 3.21, "bonded": "Al to 7 Mo; O to 1 Mo"}}, "at_the_top": {"bonds_to_the_slab_Å": {"Al1–Mo(s)": [2.63, 2.75, 2.75, 2.77, 3.02, 3.06, 3.08], "O2–Mo(s)": [1.73]}, "bader_charge_e": -0.34, "bader_charges_e": {"Al1": 0.54, "O2": -0.89}, "work_function_eV": {"clean": 4.27, "with_it": 4.71}, "d_band_centre_of_the_bonded_atoms_when_clean_eV": -0.17, "largest_move_of_a_slab_atom_Å": 0.29, "wavenumbers_cm-1": "85i 134 185 192 256 800", "structure_Å": "Al1 0.00 0.00 1.02; O2 -0.85 2.47 2.02; Mo(s) -0.03 0.11 -1.61; Mo(s) -2.50 0.54 -0.67; Mo(s) 0.81 -2.35 -0.68; Mo(s) 1.64 1.97 -0.68; Mo(s) -0.88 2.53 0.29; Mo(s) 2.53 -0.43 0.03; Mo(s) -1.72 -1.90 0.03"}}, "run_times": ["a search for a fragment's poses with the learned potential PET-MAD (86 atoms): 143 s on 16 vCPUs (AMD EPYC).", "a search for a step's saddles with the learned potential PET-MAD (86 atoms): 488 s on 16 vCPUs (Intel Xeon).", "rev-vdW-DF2 search for a saddle and its ends in our DFT code, with the learned potential PET-MAD choosing the steps (86 atoms): 776 s on 16 vCPUs (AMD EPYC).", "rev-vdW-DF2 relaxation of a slab in our DFT code (84 atoms): 71 s on 16 vCPUs (Intel Xeon).", "rev-vdW-DF2 single point on a slab in our DFT code, with a search for lower electronic states, 3 runs (84 to 86 atoms): 55 to 929 s each on 16 vCPUs (AMD EPYC, Intel Xeon).", "r²SCAN+rVV10 single point on a slab in our DFT code, with a search for lower electronic states, 2 runs (84 to 86 atoms): 183 to 661 s each on 16 vCPUs (AMD EPYC, Intel Xeon).", "optB88-vdW single point on a slab in our DFT code, with a search for lower electronic states, 2 runs (84 to 86 atoms): 67 to 81 s each on 16 vCPUs (AMD EPYC, Intel Xeon).", "RPBE single point on a slab in our DFT code, with a search for lower electronic states, 2 runs (84 to 86 atoms): 124 to 168 s each on 16 vCPUs (Intel Xeon).", "searches for saddles and their ends with a learned potential, and not DFT (86 atoms): 15 s on one shared H100.", "rev-vdW-DF2 force constants of an adsorbate by finite differences in our DFT code (86 atoms): 288 s on 16 vCPUs (Intel Xeon)."]}